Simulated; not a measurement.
{"property": "capture of carriers at a defect's level", "host": "monoclinic HfO₂", "formula": "HfO2", "space_group": "P2_1/c", "defect": "N on a site of O next to Ti on a site of Hf", "symbol": "N_O–Ti_Hf", "level": "(0/-1)", "lies_on": "site 2 of O's 2 kinds (3 Hf at a mean 2.08 Å in the crystal)", "method": "Every value is calculated by DFT, and not measured, in our plane-wave PAW DFT code. Each is under its method's name: the screened hybrid HSE06; DD-r²SCAN, which is r²SCAN with a share of 1/ε∞ = 0.22 of unscreened exact exchange; the middle-range hybrid HISS; or plain r²SCAN, whose gap is too narrow. The cell has 144 sites, on r²SCAN's lattice, with one mean-value k-point and smooth cutoffs centred on 510 eV (HSE06 and HISS) and 540 eV (DD-r²SCAN and r²SCAN). Each charge's start came from a search of many sites, shapes and spins in r²SCAN and HSE06, on an earlier build. HSE06 relaxed those starts. To find two states that a downhill path joins, one charge's structure is then given the other charge and relaxed. Each method relaxed both states at those spins, and followed each along the line through the minima, with closed shells kept unpolarised. Lower electronic states were searched for at both minima's structures, and not at the other points. The points take a looser SCF tolerance than the default, which moved a test's energy by under 0.2 meV. Where the carrier leaves its orbital on the defect, the difference of the two curves is extended as a straight line. Levels have Kumagai and Oba's correction (Phys. Rev. B 89, 195205), and count from that method's own band edges. The ions beyond the cell are added, as a second vibration that a point charge displaces, to the relaxation energies, Huang–Rhys factors, light, barriers and cross-sections. Cross-sections follow Alkauskas, Yan and Van de Walle (Phys. Rev. B 90, 075202), on each method's anharmonic curves. All take HSE06's electron–phonon coupling with the bands within 26 meV of the edge, uncorrected for the cell's charge, and a point charge's Sommerfeld factor at HSE06's harmonic mean mass. That analysis is by our own code. There is no spin–orbit coupling, dispersion term, vibrational entropy or narrowing of the gap by vibrations.", "lab_check": {"result": "This kind missed most of the marks that were set before it was compared with measurements. Only its levels passed. The figures are HSE06's, mostly for Si, Ge and GaN, and no gate oxide or silicon nitride was checked.", "levels": "Passed in HSE06 and DD-r²SCAN, and missed in the other two. 55 of 57 were found, and missed by 0.13 eV on average (10% of the gap), and by up to 0.67. DD-r²SCAN's missed by 0.13, HISS's by 0.18 and r²SCAN's by 0.28. Differences within a host missed by 0.14 eV, which is 90% of their mean size, though those over 0.2 eV had the right sign in 93% of pairs. The only three in oxides (Ga₂O₃ and ZnO) were all about 0.4 eV too shallow (34 to 71% of their depth). HSE06's gaps of GaN and AlN are 8% too narrow, and the other hybrids' 5 to 16% too wide. Oxides' gaps may be further off.", "relaxation_energies": "Missed. 20 were too large by 0.17 eV on average (53% of the measured mean), as an offset and not a factor, and the other hybrids' were larger still. In GaN about 0.07 eV of that comes from how the measured ones are defined. Changes within a host were good to 28%, and those over 0.1 eV had the right sign in 96% of pairs. Ten phonon energies were 37% too low, largely as they leave out the ions beyond the cell.", "light": "Missed. All 16 energies were too low, by 0.45 eV on average (17%; DD-r²SCAN's missed by 12% and HISS's by 11%) and by up to 1.3 in ZnO, though changes over 0.2 eV within a host all had the right sign. Ten widths in GaN were within 11% on average, but their order was unreliable.", "cross_sections": "Missed badly. 30 of 44 got a value. The 16 that release under three times their relaxation energy were off by a median factor of 10, and by up to 10⁵. The other 14 were off by a median factor of about 6,000, and by up to 10¹⁰ or more, nearly all too low, as were all 7 at attractive centres.", "barriers": "Missed. The cross-sections' own had a value for only 11, which missed by 0.02 eV on average, or as much as their size. Of the 16 classical barriers on the curves, 8 were under 0.1 eV, and the rest were 0.12 to 2.3 eV. So a high barrier or a small cross-section here doesn't show that the real capture is slow."}, "known_error": "A random sample, of 69 levels of 25 defects, was repeated in HSE06 in a cell about twice as large, at one k-point. In gaps over 2 eV the levels moved by 0.3% of the gap on average, the relaxation energies by 1.5% of their mean and the barriers by 5% of theirs. In narrower gaps those were 1.3%, 7% and 27%, the last mostly in a few cases. Cross-sections typically moved under twofold, but at worst by over 10⁵ (in Ge). By the later, fuller set of those repeats, about one in nine distances between the minima, and one in seven Huang–Rhys factors, moved by 10% or more. Searching 26 crossings in all coordinates changed their barriers by about 20% of their mean, and lowered 5 by over 0.1 eV. In a small cell, VASP's HSE06 repeated 172 sums of the two relaxation energies to 0.3% of their mean in the wider gaps, and to 0.5% in the narrower. In one more it ended in another electronic state, and was 55% higher. A barrier that rests on an extended curve is rough. Searching 61 defects again, with three times the random moves, found a lower state at 7 of their 183 stable charges (4%).", "definitions": "Q is the mass-weighted distance along the straight line from the higher charge's minimum (x = 0) to the lower's (x = 1). A charge's relaxation energy is its energy at the other's structure above its own minimum. Its phonon energy is from the cell's curvature along Q about that minimum, and its Huang–Rhys factor counts the phonons in its relaxation. A barrier on the curves is the least classical energy at which the two states meet, with the carrier at its band's edge. Tunnelling or a crossing off the line can make a real activation energy far lower, and a repulsive centre's field adds to it. Marcus's is (released − λ)²/4λ, for the mean relaxation energy λ, where the two are within twofold. A capture is inverted if it releases more than the final charge's relaxation energy. Light's energies are vertical ones, between the level and that band's edge. They're given where they lie in the gap and both charges keep the carrier on the defect, and don't show that it glows. A width is at half height, for a Gaussian. It takes one vibration along the line for all those in the cell, and so is narrower than they would give wherever soft and stiff ones both take part. A cross-section is for direct capture by many phonons alone, into one final structure, and is the coefficient over √(3kT/m), with the density-of-states mass. It leaves out capture through excited or hydrogen-like states, other vibrations, Auger capture and light, so a real one can be far larger. The carrier is taken to be in its band, though many oxides trap holes by themselves. A host's atom between the sites, with an empty site beside it, has sometimes just swung aside by about 1 Å, with its bonds whole. A small v is a vacancy.", "notes_with_values_in_HSE06_unless_they_name_another_method": ["In this host HSE06 traps a hole with no defect, about 0.11 eV from its band's edge. So a defect binds one only by as much as its level is deeper than that.", "Some of these results are doubtful; see the notes after them."], "band_gap_eV": {"HSE06": 5.72, "DD-r²SCAN": 6.58, "HISS": 6.58, "r²SCAN": 4.59}, "level_above_valence_band_eV": {"HSE06": 1.86, "DD-r²SCAN": 2.38, "HISS": 2.49, "r²SCAN": 1.16}, "distance_between_the_minima_u½Å": {"HSE06": 2.55, "DD-r²SCAN": 2.59, "HISS": 2.67, "r²SCAN": 2.36}, "longest_move_of_an_atom_Å": {"HSE06": 0.28, "DD-r²SCAN": 0.28, "HISS": 0.3, "r²SCAN": 0.25}, "part_of_each_relaxation_energy_from_ions_beyond_the_cell_eV": 0.28, "states": [{"charge": 0, "net_spin_μB": 1, "structure_in_HSE06": "One N lies on a 3-fold site of O, with 1 Ti at 1.95 Å, 2 Hf at 2.16 to 2.22 Å and 5 O at 2.53 to 2.80 Å. One Ti lies on a 7-fold site of Hf, with 6 O at 1.87 to 2.28 Å and 1 N at 1.95 Å. Those two atoms are 1.95 Å apart.", "relaxation_energy_eV": {"HSE06": 1.3, "DD-r²SCAN": 1.38, "HISS": 1.5, "r²SCAN": 1.07}, "phonon_energy_meV": {"HSE06": 38, "DD-r²SCAN": 38, "HISS": 39, "r²SCAN": 37}, "Huang_Rhys_factor": {"HSE06": 30.0, "DD-r²SCAN": 32.0, "HISS": 34.0, "r²SCAN": 25.0}}, {"charge": -1, "net_spin_μB": 0, "structure_in_HSE06": "One N lies on a 3-fold site of O, with 1 Ti at 1.75 Å, 2 Hf at 2.07 to 2.16 Å and 2 O at 2.54 to 2.60 Å. One Ti lies on a 7-fold site of Hf, with 1 N at 1.75 Å and 6 O at 1.96 to 2.58 Å. Those two atoms are 1.75 Å apart.", "relaxation_energy_eV": {"HSE06": 1.35, "DD-r²SCAN": 1.4, "HISS": 1.5, "r²SCAN": 1.21}, "phonon_energy_meV": {"HSE06": 40, "DD-r²SCAN": 40, "HISS": 41, "r²SCAN": 40}, "Huang_Rhys_factor": {"HSE06": 30.0, "DD-r²SCAN": 31.0, "HISS": 33.0, "r²SCAN": 27.0}}], "electron_capture": {"reaction": "N_O–Ti_Hf(0) + e⁻ → N_O–Ti_Hf(-1)", "centre": "neutral", "energy_released_eV": {"HSE06": 3.86, "DD-r²SCAN": 4.2, "HISS": 4.08, "r²SCAN": 3.42}, "Marcus's_barrier_eV": {"HSE06": 1.21, "DD-r²SCAN": 1.42, "HISS": 1.12, "r²SCAN": 1.15}, "emitted_light_eV": {"HSE06": 2.51, "DD-r²SCAN": 2.8, "HISS": 2.59, "r²SCAN": 2.22}, "its_width_at_0_K_eV": {"HSE06": 0.57, "DD-r²SCAN": 0.58, "HISS": 0.59, "r²SCAN": 0.55}, "absorbed_light_that_frees_the_carrier_eV": {"HSE06": 5.16, "DD-r²SCAN": 5.58, "HISS": 5.58, "r²SCAN": 4.49}, "direct_multiphonon_cross_section_at_300_K_cm²": {"HSE06": "under 1e-24", "DD-r²SCAN": "under 1e-24", "HISS": "under 1e-24", "r²SCAN": "under 1e-24"}, "in_HSE06": {"coupling_eV_per_u½Å": 0.0011, "coupling_taken_at": "N_O–Ti_Hf(-1)", "Sommerfeld_factor_at_300_K": 1.0}}, "hole_capture": {"reaction": "N_O–Ti_Hf(-1) + h⁺ → N_O–Ti_Hf(0)", "centre": "attractive", "energy_released_eV": {"HSE06": 1.86, "DD-r²SCAN": 2.38, "HISS": 2.49, "r²SCAN": 1.16}, "barrier_rests_on_an_extended_curve_in": "HSE06 and r²SCAN", "barrier_on_the_curves_eV": {"HSE06": 0.07, "r²SCAN": 0.0}, "Marcus's_barrier_eV": {"HSE06": 0.05, "DD-r²SCAN": 0.18, "HISS": 0.17, "r²SCAN": 0.0}, "emitted_light_eV": {"HSE06": 0.56, "DD-r²SCAN": 1.0, "HISS": 1.0, "r²SCAN": 0.09}, "its_width_at_0_K_eV": {"DD-r²SCAN": 0.58, "HISS": 0.61}, "absorbed_light_that_frees_the_carrier_eV": {"HSE06": 3.21, "DD-r²SCAN": 3.78, "HISS": 3.99, "r²SCAN": 2.37}, "doubts_on_the_cross_section": "A value over 1.4e-14 cm² passes what s-wave scattering allows at 300 K, so it only shows that the capture is very fast.", "direct_multiphonon_cross_section_at_300_K_cm²": {"HSE06": 8.6e-14, "DD-r²SCAN": 2.4e-15, "HISS": 4.4e-15, "r²SCAN": 4.9e-13}, "its_range_among_the_hybrids_in_decades": 1.6, "in_HSE06": {"coupling_eV_per_u½Å": 0.038, "coupling_taken_at": "N_O–Ti_Hf(0)", "Sommerfeld_factor_at_300_K": 15.0, "coefficient_at_300_K_cm³_per_s": 5.7e-07, "cross_section_cm²": {"150 K": 1.2e-13, "450 K": 7.9e-14}, "its_activation_energy_near_300_K_eV": -0.01}}, "agreement_between_methods": {"the_level_lies": {"in the gap's lower half": "HSE06, DD-r²SCAN, HISS and r²SCAN"}, "the_lower_barrier_on_the_curves_is": {"the hole's": "HSE06, DD-r²SCAN, HISS and r²SCAN"}, "the_electron's_capture_is": {"inverted": "HSE06, DD-r²SCAN, HISS and r²SCAN"}, "the_hole's_capture_is": {"inverted": "HSE06, DD-r²SCAN, HISS and r²SCAN"}, "range_of_λ_among_the_hybrids_as_percent_of_its_mean": 12}, "atoms_in_HSE06": {"orbital_that_takes_the_carrier": "By Löwdin's projections at x = 0.5 and one k-point, which can make like atoms differ, it has 60% on N1 (mostly p), 10% on Ti1 (mostly d) and 6% on O1 (mostly p), and 1% on the half of the atoms that is furthest from the defect.", "bonds_and_near_distances_that_change_most_Å_from_0_to_-1": ["O5–Ti1 2.233 → 2.582", "O3–Ti1 2.099 → 2.417", "N1–Ti1 1.948 → 1.746", "O1–Ti1 1.867 → 1.959", "Hf1–N1 2.161 → 2.074", "Hf3–O1 2.195 → 2.132"], "columns": "atom | place at x = 0, in Å from the defect's middle | move to x = 1, in Å | moments at x = 0 and 1, in μB | Bader charges likewise", "nearest_atoms": ["N1 | -0.79 -0.56 -0.10 | -0.07 -0.02 -0.03 | 0.73 0.00 | -1.17 -1.50", "Ti1 | 0.79 0.56 0.10 | -0.21 -0.17 -0.07 | 0.01 0.00 | 2.37 2.27", "O2 | 0.10 1.15 -1.73 | -0.01 -0.03 -0.03 | 0.01 0.00 | -1.31 -1.32", "O3 | 2.36 1.58 -0.84 | 0.07 0.05 -0.07 | 0.00 0.00 | -1.38 -1.41", "O4 | 1.47 -0.92 1.50 | -0.02 -0.02 0.01 | 0.00 0.00 | -1.38 -1.40", "Hf1 | -2.11 -2.14 0.57 | 0.02 0.03 -0.02 | 0.04 0.00 | 2.74 2.72", "Hf2 | -1.61 0.07 -2.06 | -0.02 -0.03 0.02 | 0.02 0.00 | 2.74 2.72", "O6 | 1.88 -1.06 -1.08 | 0.01 0.00 -0.01 | 0.02 0.00 | -1.39 -1.40", "O7 | -3.18 -1.07 -1.07 | -0.05 0.00 -0.02 | 0.01 0.00 | -1.41 -1.41", "Hf3 | 0.40 2.62 2.72 | 0.01 -0.01 -0.02 | 0.00 0.00 | 2.77 2.77"]}, "curves_in_HSE06": {"columns": "x | Q in u½Å | the cell's energy in eV above its own minimum, of N_O–Ti_Hf(0) | of N_O–Ti_Hf(-1). Brackets mark a point that the curve leaves out, as one charge's electrons are changing their state there or before it, and a dash one that wasn't obtained.", "points": ["-1.30 | -3.32 | 2.649 | 5.992", "-1.01 | -2.57 | 1.442 | 4.343", "-0.70 | -1.78 | 0.633 | 3.023", "-0.36 | -0.93 | 0.157 | 1.936", "0.00 | 0.00 | 0.000 | 1.064", "0.25 | 0.64 | 0.067 | 0.616", "0.50 | 1.27 | 0.262 | 0.284", "0.75 | 1.91 | 0.580 | 0.074", "1.00 | 2.55 | 1.017 | 0.000", "1.35 | 3.44 | (1.761) | 0.161", "1.66 | 4.24 | (2.313) | 0.625", "1.97 | 5.02 | – | 1.426", "2.27 | 5.79 | – | 2.628"]}, "host_crystal": {"primitive_cell_Å": ["5.1136 0.0000 -0.0068", "0.0000 5.1816 0.0000", "-0.8647 0.0000 5.2237"], "supercell_matrix": [[-1, 2, -1], [1, 2, 1], [2, -1, -1]], "nearest_image_Å": 12.4, "means_over_directions_in_r²SCAN": {"optical_permittivity": 4.55, "static_permittivity": 17.6, "mean_longitudinal_optical_phonon_meV": 83}, "masses_of_one_band_and_valley_in_HSE06": {"electron": {"density_of_states": 1.6, "harmonic_mean": 1.3}, "hole": {"density_of_states": 3.1, "harmonic_mean": 2.7}}}, "notes_on_the_results": {"notes_with_values_in_HSE06_unless_they_name_another_method": ["N_O–Ti_Hf(0) is never the lowest charge (a negative U), by at least 0.17 eV: +2 and -1 are equal at 1.92 eV from the valence band's edge, though their lowest states and its own aren't all on one kind of site.", "This N_O–Ti_Hf(-1) lies 0.11 eV above the lowest that was found at that charge, which lies on site 1 of O's 2 kinds (4 Hf at a mean 2.20 Å in the crystal). The level between the two charges' lowest states, which needs a change of site, is at 1.75 eV from the valence band's edge."]}, "run_times": ["HSE06 relaxation and search for lower electronic states in our DFT code, 4 runs (144 atoms): 32 to 50 s each on one H100.", "HSE06 in our DFT code: both charges' relaxations, the points of both curves, and the searches for lower electronic states (144 atoms): 231 s on one H100.", "HSE06 relaxation of the perfect supercell, and band edges in the primitive cell, in our DFT code (144 atoms): 19 s on one H200.", "HSE06 electron–phonon couplings with the band edges in our DFT code (144 atoms): 190 s on one H100.", "DD-r²SCAN in our DFT code: both charges' relaxations, the points of both curves, and the searches for lower electronic states (144 atoms): 288 s on one H100.", "DD-r²SCAN relaxation of the perfect supercell, and band edges in the primitive cell, in our DFT code (144 atoms): 17 s on one H200.", "HISS in our DFT code: both charges' relaxations, the points of both curves, and the searches for lower electronic states (144 atoms): 303 s on one H100.", "HISS relaxation of the perfect supercell, and band edges in the primitive cell, in our DFT code (144 atoms): 49 s on one H200.", "r²SCAN in our DFT code: both charges' relaxations, the points of both curves, and the searches for lower electronic states (144 atoms): 1,101 s on 32 vCPUs (Intel Xeon 6975P-C).", "r²SCAN relaxation of the perfect supercell, and band edges in the primitive cell, in our DFT code (144 atoms): 20 s on 32 vCPUs (AMD EPYC)."]}